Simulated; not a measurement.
{"formula": "MgNbCo2", "space_group": "P4/mmm", "property": "relaxed structure and formation energy", "method": {"name": "r²SCAN", "program": "dft", "known_error": "On magnetic metals in our tests, it missed measured formation enthalpies by 0.08 eV per atom and volumes by 2% on average. Its competing phases and elements may have used any of our builds. Put on one zero, their energies agreed within 0.13 meV per atom in nine of ten, but about one magnetic run in fifty ended in another state."}, "notes": ["A learned potential took the relaxation's first steps, and DFT finished it. No distortion of lower symmetry was looked for, except any that an order of spins or orbitals brings, so the crystal may be unstable against one.", "The hull is built from a list of measured and predicted phases of these elements, in the same method. Most of those were relaxed by a learned potential and then loosely by DFT, which in a few left the potential's cell as it was.", "In our tests the cohesive energies of 22 transition metals missed by 0.4 eV per atom on average, and a compound carries its elements' errors in proportion.", "The states at the Fermi level are averaged over about 0.1 eV.", "The formation energy is relative to hcp Mg, bcc Nb and ferromagnetic fcc Co (lower in r²SCAN than its usual form).", "r²SCAN puts the magnetic metals Cr, Fe and Co too low in energy beside many of their compounds, so one that has been made can seem unstable, most of all where that element is among its competing phases. In our tests, the formation energies of CoSb, Co₂P, Zr₂Co, HfCo₂, FeGe, FeSi and Cr₃Si lay about 0.1 to 0.2 eV per atom above measured ones, but those of Pt's alloys with Cr or Fe (CrPt₃, FePt, FePt₃ and Fe₃Pt) lay about as far below.", "r²SCAN can give a metal moments that are too large, or that the real one lacks, and can choose the wrong order."], "structure": {"cell": {"a": 3.063, "c": 6.264}, "sites": [["Mg", "1a", 0, 0, 0], ["Nb", "1b", 0, 0, 0.5], ["Co", "2h", 0.5, 0.5, 0.2787]], "relaxed_in": "r²SCAN", "before_relaxation": {"source": "a calculated one from the Alexandria database", "space_group": "P4/mmm", "cell": {"a": 3.067, "c": 6.142}, "sites": [["Mg", "1a", 0, 0, 0], ["Nb", "1b", 0, 0, 0.5], ["Co", "2h", 0.5, 0.5, 0.2747]]}}, "values": {"formation_energy_eV_per_atom": -0.031, "energy_above_hull_meV_per_atom": 32, "cohesive_energy_eV_per_atom": 4.43, "band_gap_eV": 0.0, "states_at_fermi_level_per_eV_per_atom": 0.42, "unenhanced_sommerfeld_coefficient_mJ_per_K2_per_mol_of_atoms": 1.0, "density_g_per_cm3": 6.64, "volume_Å3_per_atom": 14.69, "magnetic_order": "antiferromagnetic", "kind_of_order_is_decided_in_this_method": true, "net_moment_μB_per_formula_unit": 0.0, "dimensions_of_bonding": 3, "is_polar": false, "nearest_neighbours_Å": {"Nb–Co": 2.57, "Mg–Co": 2.78}, "neighbours": {"Mg": "8 Co at 2.78 Å, 4 Mg at 3.06 Å and 2 Nb at 3.13 Å", "Nb": "8 Co at 2.57 Å, 4 Nb at 3.06 Å and 2 Mg at 3.13 Å", "Co": "4 Nb at 2.57 Å, 5 Co (1 at 2.77 and 4 at 3.06 Å) and 4 Mg at 2.78 Å"}, "lowest_mixture_of_other_formulas": [{"formula": "NbCo", "space_group": "Pm-3m", "share_of_atoms": 0.5, "formation_energy_eV_per_atom": -0.127, "structure_is_from": "the Materials Project"}, {"formula": "Co", "share_of_atoms": 0.25}, {"formula": "Mg", "share_of_atoms": 0.25}], "energy_above_that_mixture_meV_per_atom": 32}, "notes_on_the_results": {"notes": ["Another structure of this formula, one built by analogy with a form of NbCo₂Zn, in space group Fm-3m, lies 20 meV per atom below the crystal. That structure has a formation energy of −0.051 eV per atom and 13.9 Å³ per atom, and is listed with 4 atoms in its primitive cell. On its own mesh of k-points, that structure's gap is zero in r²SCAN."]}, "run_times": {"relaxation_and_ground_state": ["The learned potential PET-OMat, first guess at the structure, which DFT may not use (4 atoms): 11 s on 4 vCPUs (AMD EPYC).", "r²SCAN single point, 15 runs: from 7 s (4 atoms, 512 k-points, light settings) to 30 s (8 atoms, 768 k-points, spin-polarised) on 4 vCPUs (Intel Xeon), summing to 4.4 min.", "r²SCAN relaxation, 2 runs (4 atoms, 648 k-points, spin-polarised): 24 s (6 steps) and 29 s (7 steps) on 4 vCPUs (Intel Xeon).", "r²SCAN relaxation, 4 runs (spin-polarised): from 8 s (8 atoms, 324 k-points, 6 steps) to 38 s (8 atoms, 350 k-points, 7 steps) on 16 vCPUs, summing to 68 s.", "r²SCAN single point with band energies (8 atoms, 768 k-points, bands at 198 k-points, spin-polarised): 50 s on 16 vCPUs (Intel Xeon).", "Together these used 53 vCPU-minutes."]}}